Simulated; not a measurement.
{"formula": "Ti12Ga3Al", "space_group": "P4/mmm", "property": "relaxed structure and formation energy", "method": {"name": "r²SCAN", "program": "dft", "known_error": "On alloys and other crystals with few anions or none in our tests, it missed measured formation enthalpies by 0.05 eV per atom and volumes by 1.5% on average. Its competing phases and elements may have used any of our builds. Put on one zero, their energies agreed within 0.13 meV per atom in nine of ten, but about one magnetic run in fifty ended in another state."}, "notes": ["A learned potential took the relaxation's first steps, and DFT finished it. No distortion of lower symmetry was looked for, except any that an order of spins or orbitals brings, so the crystal may be unstable against one.", "The hull is built from a list of measured and predicted phases of these elements, in the same method. Most of those were relaxed by a learned potential and then loosely by DFT, which in a few left the potential's cell as it was.", "In our tests the cohesive energies of 22 transition metals missed by 0.4 eV per atom on average, and a compound carries its elements' errors in proportion.", "The states at the Fermi level are averaged over about 0.1 eV.", "A label such as Ti1 counts that element's sites, in the structure's order.", "The formation energy is relative to ω-Ti (lower in r²SCAN than its usual form), α-Ga and fcc Al.", "Our list of phases has no other structure of this formula, so none was compared."], "caution": "Some of these results are doubtful; see the notes after them.", "structure": {"cell": {"a": 4.035, "c": 15.999}, "sites": [["Ti", "1a", 0, 0, 0], ["Ti", "1b", 0, 0, 0.5], ["Ti", "2g", 0, 0, 0.2481], ["Ti", "4i", 0, 0.5, 0.1245], ["Ti", "4i", 0, 0.5, 0.3737], ["Ga", "1c", 0.5, 0.5, 0], ["Ga", "2h", 0.5, 0.5, 0.249], ["Al", "1d", 0.5, 0.5, 0.5]], "relaxed_in": "r²SCAN", "before_relaxation": {"source": "a calculated one from the Alexandria database", "space_group": "P4/mmm", "cell": {"a": 4.025, "c": 16.102}, "sites": [["Ti", "1a", 0, 0, 0], ["Ti", "1b", 0, 0, 0.5], ["Ti", "2g", 0, 0, 0.2487], ["Ti", "4i", 0, 0.5, 0.1247], ["Ti", "4i", 0, 0.5, 0.3741], ["Ga", "1c", 0.5, 0.5, 0], ["Ga", "2h", 0.5, 0.5, 0.2492], ["Al", "1d", 0.5, 0.5, 0.5]]}}, "values": {"formation_energy_eV_per_atom": -0.319, "energy_above_hull_meV_per_atom": 15, "cohesive_energy_eV_per_atom": 4.59, "band_gap_eV": 0.0, "states_at_fermi_level_per_eV_per_atom": 0.87, "unenhanced_sommerfeld_coefficient_mJ_per_K2_per_mol_of_atoms": 2.04, "density_g_per_cm3": 5.17, "volume_Å3_per_atom": 16.28, "magnetic_order": "antiferromagnetic", "kind_of_order_is_decided_in_this_method": true, "net_moment_μB_per_formula_unit": 0.0, "dimensions_of_bonding": 3, "is_polar": false, "nearest_neighbours_Å": {"Ti–Ga": 2.83, "Ti–Ti": 2.83, "Ti–Al": 2.85}, "neighbours": {"Ti1, Ti3 and Ti4": "8 Ti at 2.83 to 2.85 Å and 4 Ga at 2.83 to 2.85 Å [cuboctahedron]", "Ti2": "4 Al at 2.85 Å and 8 Ti at 2.86 Å [cuboctahedron]", "Ti5": "2 Ga at 2.84 Å, 8 Ti (6 at 2.85 and 2 at 2.86 Å) and 2 Al at 2.86 Å [cuboctahedron]", "Ga1 and Ga2": "12 Ti at 2.83 to 2.85 Å [cuboctahedron]", "Al": "12 Ti (4 at 2.85 and 8 at 2.86 Å) [cuboctahedron]"}, "shortest_distances_of_other_pairs_Å": {"Ga–Ga": 3.98}, "lowest_mixture_of_other_formulas": [{"formula": "Ti3Ga", "space_group": "P6_3/mmc", "share_of_atoms": 0.75, "formation_energy_eV_per_atom": -0.346, "structure_is_from": "the Materials Project"}, {"formula": "Ti3Al", "space_group": "P6_3/mmc", "share_of_atoms": 0.25, "formation_energy_eV_per_atom": -0.296, "structure_is_from": "the Materials Project"}], "energy_above_that_mixture_meV_per_atom": 15}, "notes_on_the_results": {"notes": ["The relaxed crystal is itself among the listed phases, one from Alexandria.", "DFT often gives a metal weak moments that the real one lacks, so this one's may not be real."]}, "run_times": {"relaxation_and_ground_state": ["The learned potential PET-MAD, first guess at the structure, which DFT may not use (16 atoms): 13 s on 4 vCPUs (Intel Xeon).", "r²SCAN single point, 3 runs (16 atoms): from 16 s (196 k-points, light settings) to 27 s (32 k-points, spin-polarised) on 4 vCPUs (AMD EPYC), summing to 62 s.", "r²SCAN single point, 15 runs (16 atoms): from 11 s (196 k-points, spin-polarised, light settings) to 48 s (864 k-points, spin-polarised) on 16 vCPUs, summing to 5.0 min.", "r²SCAN relaxation, 3 runs (16 atoms, 243 k-points, 5 steps): from 12 s to 33 s (spin-polarised) on 16 vCPUs (AMD EPYC), summing to 57 s.", "r²SCAN single point with band energies (16 atoms, 864 k-points, bands at 103 k-points, spin-polarised): 65 s on 16 vCPUs (AMD EPYC).", "Together these used 1.9 vCPU-hours."]}}